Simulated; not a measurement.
{"step": "Ru(acac)* → Ru(CH3C(O)CC(CH3)O)* + H*", "abbreviations": {"acac": "acetylacetonate, C5H7O2"}, "face": "RuAl(100)", "about": "Part of a network of reactions for the thermal atomic layer deposition of RuAl on itself. The slab was cut from the crystal at rev-vdW-DF2's lattice (a = 2.993 Å), and is 8.8 Å thick, with its lowest 57% of atoms held and Al outermost. In rev-vdW-DF2 it had the lowest surface energy of 8 endings of 5 low-index faces that aren't polar, each in its smallest cell, at chemical potentials midway between those of the film's equilibria with its two neighbouring solids. In rev-vdW-DF2's tests of this slab with Cl, CO and an adatom, a finer k-mesh than the energies' moved an energy of adsorption by up to 0.02 eV (0.9%), a wider cell (where the site was the same) by 0.02 eV (0.9%), and more held layers by 0.02 eV (1.2%), where the percentages are of those energies' mean size.", "method": "Plane-wave PAW DFT in our DFT code. rev-vdW-DF2 made the structures and vibrations, from starts that learned potentials proposed, and r²SCAN+rVV10, optB88-vdW and RPBE are single points on those structures. optB88-vdW is close kin to rev-vdW-DF2, so their agreement shows little, and RPBE has no dispersion, so it binds large fragments too weakly. A star marks what is adsorbed. Each fragment is alone in its cell on a clean face, where a film that grows is crowded and rough. Energies are electronic, with no zero-point energy unless they say so. The slab is Al48Ru36, with its lowest 48 atoms held, in a cell of 1.07 nm² by 27.5 Å, with a dipole correction. Its k-mesh is 2×2 shifted for structures and 3×3 for energies, which are extrapolated from a Gaussian smearing of 0.2 eV. Each energy had a search for lower electronic states. rev-vdW-DF2's also tested for a magnet, and the other methods have spin only where it found one. Wavenumbers are with the slab held still, so by the reduced mass the stretch of a bond to one of its atoms is too low, by up to about half where that atom is much the lighter. Reactants and products are each at their lowest found, and apart, from runs that aren't among those timed here. Atoms count as bonded within 1.22 times the sum of their covalent radii plus 0.1 Å, and hollows of different stacking aren't told apart.", "search": "The learned potential PET-MAD began 18 scans and 40 guesses with the bonds half made, and refined the lowest, which it also tried at 24 other places. Another learned potential climbed from 32 copies of the lowest tops. A second search began from a low pose of Ru(acac)* that DFT had relaxed. DFT tried 4 of the lowest paths, and a lower one may exist. Moves between sites and conformers are taken to be faster than the step. One calculator jumped between all these structures, which is the likely cause of any warning on its trajectory's energy.", "known_errors": ["Against 15 barriers of small molecules on Ru, Rh, Ir and NiAl, derived from measurements (three are those of functionals that match molecular beams, one of them RPBE), the mean absolute error was 0.41 eV (46% of the mean size) in rev-vdW-DF2, 0.50 (55%) in r²SCAN+rVV10, 0.35 (39%) in optB88-vdW and 0.16 (18%) in RPBE. On average rev-vdW-DF2 put the 7 from the gas 0.56 eV (77%) too low, the 5 splittings on the surface 0.29 eV (31%) too low and the 3 recombinations 0.28 eV (22%) too high. In rev-vdW-DF2, 29 differences between them of over 0.2 eV (0.87 on average) were 58% off, and 86% had the right sign. So rev-vdW-DF2 missed our pass mark (0.2 eV and 25%, with differences under 50% off and 85% right in sign). RPBE met it. Trends between faces are barely tested. No measured case had a halogen, a precursor or a large ligand, or was on Mo or a silicide.", "In all 26 whole reactions that were checked against tabulated enthalpies (of metal halides, carbonyls and RuO₄), all four methods put the way from the gaseous precursor to the film too far uphill, by a mean 1.6 to 1.9 eV a molecule (47% to 57% of the mean size). Their spread doesn't show this error, and how it's shared among the steps is unknown.", "A random 162 steps were searched again on PET-MAD alone, about three times as hard and from another seed. In rev-vdW-DF2 its top was over 0.1 eV lower (about 14% of a typical barrier) in 24, and that much higher in 11. Only 10 of the lower ones were converged saddles that lead to the products, and those were at most 0.5 eV lower.", "As a test of the program alone, VASP made r²SCAN+rVV10 single points on the same structures for 1099 steps of smaller fragments without spin. Its barriers differed from our DFT code's by a mean 0.004 eV (0.6% of their mean size), and by at most 0.03."], "outcome": "The top is a saddle that was converged on DFT's forces, with a negative curvature along its mode. DFT relaxations from its two sides gave the structures before and after it. Those could stop at 0.05 eV/Å, so either may be a shelf and no true minimum.", "top_above_the_reactants_eV": {"rev-vdW-DF2": 1.26, "r²SCAN+rVV10": 1.39, "optB88-vdW": 1.32, "RPBE": 1.36, "range": "0.13 eV, 10% of their mean size (0.13 eV without RPBE)"}, "reaction_energy_eV": {"rev-vdW-DF2": 0.7, "r²SCAN+rVV10": 0.93, "optB88-vdW": 0.64, "RPBE": 0.67, "range": "0.29 eV, 39% of their mean size (0.29 eV without RPBE)", "signs": "agree"}, "rates": {"about": "By transition-state theory, at kT/h over the highest in free energy of the top and the two sides, with no tunnelling, diffusion or count of equivalent paths. Where two fragments meet, a constant is per site, and is to be multiplied by both coverages. The adsorbate's atoms vibrate harmonically on a rigid slab, with imaginary modes and those under 50 cm⁻¹ raised to that, which understates the entropy of what is loosely bound.", "°C": [200, 300, 400], "forward": {"rev-vdW-DF2_zero_point_change_to_the_top_eV": -0.17, "rev-vdW-DF2_prefactor_over_the_top_at_300_°C_per_s": "5.9e+12", "log10_rate_constant_per_s": {"rev-vdW-DF2": [1.0, 3.2, 4.6], "r²SCAN+rVV10": [-0.3, 2.1, 3.7], "optB88-vdW": [0.4, 2.6, 4.2], "RPBE": [0.0, 2.3, 3.9], "range": [1.3, 1.1, 0.9], "range_without_RPBE": [1.3, 1.1, 0.9]}}, "backward": {"rev-vdW-DF2_zero_point_change_to_the_top_eV": -0.03, "rev-vdW-DF2_prefactor_over_the_top_at_300_°C_per_s": "5.4e+12", "log10_rate_constant_per_s": {"rev-vdW-DF2": [7.0, 8.0, 8.7], "r²SCAN+rVV10": [8.1, 9.0, 9.5], "optB88-vdW": [5.7, 7.0, 7.9], "RPBE": [5.6, 6.8, 7.7], "range": [2.5, 2.2, 1.8], "range_without_RPBE": [2.4, 2.0, 1.6]}}}, "in_rev-vdW-DF2": {"apart": {"Ru(acac)*": "Ru to 4 Al and 1 Ru; O to 1 Al (×2)", "Ru(CH3C(O)CC(CH3)O)*": "Ru to 4 Al and 1 Ru; O to 1 Al (×2); C to 1 Al", "H*": "H to 1 Al"}, "along_the_path": {"before": {"eV_against_the_top_on_the_structures_mesh": -1.25, "parting_C8–H9_Å": 1.1, "bonded": "Ru to 4 Al and 1 Ru; O to 1 Al (×2)"}, "top": {"eV_against_the_top_on_the_structures_mesh": 0.0, "parting_C8–H9_Å": 1.79, "bonded": "Ru to 4 Al and 1 Ru; O to 1 Al (×2)"}, "after": {"eV_against_the_top_on_the_structures_mesh": -0.67, "parting_C8–H9_Å": 3.38, "bonded": "Ru to 4 Al and 1 Ru; O to 1 Al (×2); H to 1 Al"}}, "at_the_top": {"bonds_to_the_slab_Å": {"Ru1–Al(s)": [2.39, 2.39, 2.71, 2.71], "Ru1–Ru(s)": [2.98], "O7–Al(s)": [1.85], "O15–Al(s)": [1.85]}, "own_bonds_Å": {"C2–C6": 1.5, "C6–O7": 1.31, "Ru1–C8": 2.02, "C6–C8": 1.42, "Ru1–H9": 1.69, "C8–C10": 1.42, "C10–C11": 1.5, "C10–O15": 1.31}, "bader_charge_e": -2.71, "bader_charges_e": {"Ru1": -1.26, "C2": 0.02, "C6": 0.67, "O7": -1.32, "C8": -0.17, "C10": 0.67, "C11": 0.02, "O15": -1.32}, "work_function_eV": {"clean": 3.36, "with_it": 3.89}, "d_band_centre_of_the_bonded_atoms_when_clean_eV": -1.24, "largest_move_of_a_slab_atom_Å": 0.25, "wavenumbers_cm-1": "866i 69 90 92 108 121 149 170 174 178 182 218 278 304 333 384 462 462 485 528 559 615 885 894 969 982 992 1008 1206 1240 1318 1329 1334 1356 1404 1406 1420 1434 1678 2901 2905 2948 2949 3058 3059", "structure_Å": "Ru1 0.00 0.00 1.53; C2 -1.04 2.86 3.33; H3 -0.85 3.53 4.19; H4 -1.77 3.38 2.68; H5 -1.47 1.92 3.70; C6 0.25 2.65 2.60; O7 0.75 3.71 2.03; C8 0.93 1.40 2.65; H9 -0.01 -0.01 3.22; C10 2.34 1.25 2.60; C11 3.03 0.14 3.34; H12 3.59 0.57 4.18; H13 3.79 -0.34 2.68; H14 2.33 -0.61 3.71; O15 3.14 2.12 2.03; Ru(s) -0.28 -0.43 -1.40; Al(s) -2.21 -0.78 0.18; Al(s) -0.76 1.66 -0.01; Al(s) 1.82 -0.06 -0.01; Al(s) 0.13 -2.34 0.18; Al(s) 0.94 4.07 0.22; Al(s) 3.40 2.43 0.22"}}, "run_times": ["a search for a fragment's poses with the learned potential PET-MAD (99 atoms): 1,046 s on 16 vCPUs (AMD EPYC).", "a search for a step's saddles with the learned potential PET-MAD, 2 runs (99 atoms): 1,004 to 1,376 s each on 16 vCPUs (AMD EPYC, Intel Xeon).", "rev-vdW-DF2 search for a saddle and its ends in our DFT code, with the learned potential PET-MAD choosing the steps, 3 runs (99 atoms): 1,009 to 2,498 s each on 16 vCPUs (AMD EPYC, Intel Xeon).", "rev-vdW-DF2 relaxation of a slab in our DFT code (84 atoms): 28 s on 16 vCPUs (AMD EPYC).", "rev-vdW-DF2 single point on a slab in our DFT code, with a search for lower electronic states, 3 runs (84 to 99 atoms): 16 to 842 s each on 16 vCPUs (AMD EPYC, Intel Xeon).", "r²SCAN+rVV10 single point on a slab in our DFT code, with a search for lower electronic states, 2 runs (84 to 99 atoms): 105 to 237 s each on 16 vCPUs (AMD EPYC).", "optB88-vdW single point on a slab in our DFT code, with a search for lower electronic states, 2 runs (84 to 99 atoms): 30 to 44 s each on 16 vCPUs (AMD EPYC).", "RPBE single point on a slab in our DFT code, with a search for lower electronic states, 2 runs (84 to 99 atoms): 25 to 37 s each on 16 vCPUs (AMD EPYC).", "searches for saddles and their ends with a learned potential, and not DFT (99 atoms): 19 s on one shared H100.", "rev-vdW-DF2 force constants of an adsorbate by finite differences in our DFT code, 3 runs (99 atoms): 398 to 596 s each on 16 vCPUs (AMD EPYC, Intel Xeon)."]}